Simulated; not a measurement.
{"formula": "CaCoN", "space_group": "P4/mmm", "property": "magnetocrystalline anisotropy and orbital moments", "method": {"name": "r²SCAN with spin–orbit coupling, by second variation with a local stand-in for r²SCAN's exchange–correlation kernel in the spins' response", "program": "dft", "known_error": "Our tests hardly cover such a crystal, and so don't give its error."}, "notes": ["Orbital moments are means over a site's atoms, within atomic spheres, in second variation, and positive where parallel to the atom's spin.", "None of the insulators with first-row d³ or high-spin d⁵ ions that we set against measurement had a measured anisotropy over 0.3 meV per magnetic atom. Where the calculated one was larger, PBE and r²SCAN have differed by as much as a factor of two or three.", "The finest k-mesh has 1,728 points, with 61 empty bands and a smearing of 0.05 eV.", "The anisotropy is for 0 K, and includes the dipolar energy. We haven't tested the orbital moments against measurements.", "The remaining notes are on the crystal's structure and ground state.", "r²SCAN can choose the wrong magnetic order, or give one to a crystal that really has none."], "caution": "Some of these results are doubtful; see the notes after them.", "values": {"anisotropy_constant_MJ_per_m3": -1.35, "anisotropy_energy_meV_per_magnetic_atom": -0.38, "easy_plane_at_right_angles_to": "c", "direction_is_clear_of_the_known_error": null, "orbital_moments_μB": {"spins along c": {"Co": 0.022}, "spins along a": {"Co": 0.061}}}, "structure": {"cell": {"a": 3.574, "c": 3.528}, "sites": [["Ca", "1a", 0, 0, 0], ["Co", "1d", 0.5, 0.5, 0.5], ["N", "1c", 0.5, 0.5, 0]], "relaxed_in": "r²SCAN", "starting_structure": "a calculated one from the Alexandria database"}, "ground_state": {"method": "r²SCAN", "program": "dft", "energy_above_hull_meV_per_atom": 23, "magnetic_order": "antiferromagnetic"}, "notes_on_the_results": {"notes": ["In the calculated order, spins are opposed in all of the Co–Co pairs at 3.53 Å and in all at 3.57 Å. The real crystal's pattern can be another.", "These values may be far off, even in sign, since it is an insulator whose Co has 4 of one spin's d orbitals, and 2 of the other's, over 80% full.", "Spin–orbit coupling is added to the collinear state by second variation. In r²SCAN the spin moments within atomic spheres are Co ±1.36 μB. Without spin–orbit coupling, and on a rough k-mesh, the gap is about 0.2 eV.", "The spins come out lying in the plane at right angles to c. Along c they cost 0.379 meV per magnetic atom more, so K = −1.35 MJ/m³.", "In meV per magnetic atom, the energy along a less that along c is made of −0.379 from spin–orbit coupling in second variation and +0.000 from the dipolar fields of every atom's moment, an anion's too (without a sample's shape). Half the change in each element's spin–orbit energy is Ca +0.004, Co −0.364, N −0.017. That splits what two elements cause together equally between them, and would add up to the first part if second order were exact.", "The DFT code's own check of how the spins respond is poor here, so second variation may be far off a self-consistent result.", "The remaining notes are on the crystal's structure and ground state.", "The crystal lies 23 meV per atom above another structure of this formula, one built by analogy with a form of CaNiN, in space group P4_2/mmc.", "Calculated moments can open a gap as narrow as this crystal's in one that is really a metal, as r²SCAN's do in TaSe₂, though a real gap may also be wider."]}, "run_times": {"this_property": ["r²SCAN single point with force-theorem magnetic anisotropy, 2 runs (6 atoms, 6×6×6 k-mesh, spin-polarised): 17 s and 43 s (12×12×12 k-mesh for the non-self-consistent bands) on 4 vCPUs (AMD EPYC).", "pymatgen, Ewald sums of magnetic dipoles: 1 s on 4 vCPUs (AMD EPYC).", "Together these used 4.1 vCPU-minutes."]}}